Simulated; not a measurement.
{"formula": "LaHf2Co9", "space_group": "R-3m", "property": "electric field gradients and quadrupole couplings", "method": {"name": "r²SCAN", "program": "dft", "known_error": "In our tests on 74 crystals, none a known magnet or with a U, 83 quadrupole couplings lay typically 10% from the measured ones, but small ones can be far off, and in four salts with nearly degenerate d orbitals Fe's Mössbauer splittings were mostly 1.6 to 3 times too large."}, "notes": ["The gradients are for atoms at rest. Vzz is the tensor's principal value of largest size. A coupling is the size of eQVzz/h, for the isotope's tabulated quadrupole moment Q (Stone, IAEA, INDC(NDS)-0833, 2021). A site's number counts its element's sites in the structure's order.", "Spin–orbit coupling is left out, which can move the gradients at and beside Hf. In our tests it moved some heavy elements' by next to nothing, and Bi's in Bi₂Se₃ by over half.", "The gradients are those of the magnetic state, whose order, uneven filling of the orbitals or slight distortion can give a site a gradient or an asymmetry that the structure's symmetry forbids. Where it makes a site's atoms differ, the largest is given. An NQR line leaves out the hyperfine field of that order, which would split it.", "The remaining notes are on the crystal's structure and ground state.", "r²SCAN puts the magnetic metals Cr, Fe and Co too low in energy beside many of their compounds, so one that has been made can seem unstable, most of all where that element is among its competing phases.", "r²SCAN can give a metal moments that are too large, or that the real one lacks, and can choose the wrong order."], "caution": "Some of these results are doubtful; see the notes after them.", "structure": {"cell": {"a": 4.965, "c": 23.567}, "sites": [["La", "3a", 0, 0, 0], ["Hf", "6c", 0, 0, 0.1425], ["Co", "3b", 0, 0, 0.5], ["Co", "6c", 0, 0, 0.329], ["Co", "18h", 0.1658, 0.8342, 0.2469]], "relaxed_in": "r²SCAN", "starting_structure": "a calculated one from the Alexandria database"}, "values": {"sites": {"La": {"Vzz_1e21_V_per_m2": 4.41, "asymmetry": 0.0, "isotope": "139La", "quadrupole_coupling_size_MHz": 22.0, "highest_NQR_line_MHz": 4.71}, "Hf": {"Vzz_1e21_V_per_m2": 7.51, "asymmetry": 0.0, "isotope": "177Hf", "quadrupole_coupling_size_MHz": 612, "highest_NQR_line_MHz": 131}, "Co1": {"Vzz_1e21_V_per_m2": -2.43, "asymmetry": 0.0, "Vzz_axis": "along c", "isotope": "59Co", "quadrupole_coupling_size_MHz": 24.7, "highest_NQR_line_MHz": 5.29}, "Co2": {"Vzz_1e21_V_per_m2": -3.1, "asymmetry": 0.0, "Vzz_axis": "along c", "isotope": "59Co", "quadrupole_coupling_size_MHz": 31.5, "highest_NQR_line_MHz": 6.75}, "Co3": {"Vzz_1e21_V_per_m2": -3.19, "asymmetry": 0.58, "Vzz_axis": "at 37° to its shortest bond (to Co)", "isotope": "59Co", "quadrupole_coupling_size_MHz": 32.4, "highest_NQR_line_MHz": 6.7}}}, "ground_state": {"method": "r²SCAN", "program": "dft", "energy_above_hull_meV_per_atom": 80, "magnetic_order": "ferromagnetic"}, "notes_on_the_results": {"notes": ["By Löwdin's projections, Co1's d orbitals hold 7.70 electrons, and dxy + dx²−y² − (dxz + dyz)/2 − dz² is +0.07, with z along the axis of Vzz; Co2's d orbitals hold 7.76 electrons, and dxy + dx²−y² − (dxz + dyz)/2 − dz² is +0.12, with z along the axis of Vzz; Co3's d orbitals hold 7.79 electrons, and dxy + dx²−y² − (dxz + dyz)/2 − dz² is +0.08, with z along the axis of Vzz. These counts move charge from anions to cations, so they compare only between sites with like neighbours, and to about 0.03 electron. A positive imbalance makes Vzz more positive, but uneven p orbitals, which aren't counted, often outweigh it.", "At La and Hf, a coarser mesh of k-points may change the gradient by up to a quarter, or by 0.04 × 10²¹ V/m² where it is small."]}, "run_times": {"this_property": ["r²SCAN single point with electric field gradients, 2 runs (12 atoms, spin-polarised): 39 s (500 k-points) and 83 s (1,323 k-points) on 16 vCPUs (AMD EPYC).", "r²SCAN single point (12 atoms, 500 k-points, spin-polarised): 47 s on 16 vCPUs (AMD EPYC).", "Together these used 45 vCPU-minutes."]}}